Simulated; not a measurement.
{"formula": "Zn2InF8", "space_group": "P-1", "property": "relaxed structure and formation energy", "method": {"name": "r²SCAN+rVV10", "program": "dft", "known_error": "On layered crystals in our tests, it missed measured formation enthalpies by 0.08 eV per atom and volumes by 1.9% on average; but in 131 F-rich crystals, r²SCAN+rVV10, mostly without a U, made every volume smaller than the measured one, by 6% on average. Its competing phases and elements may have used any of our builds. Put on one zero, their energies agreed within 0.13 meV per atom in nine of ten, but about one magnetic run in fifty ended in another state."}, "notes": ["The hull is built from a list of measured and predicted phases of these elements, in the same method. Most of those were relaxed by a learned potential and then loosely by DFT, which in a few left the potential's cell as it was.", "A label such as F1 counts that element's sites, in the structure's order.", "The formation energy is relative to hcp Zn, fcc In and F₂ molecules.", "Our list of phases has no other structure of this formula, so none was compared.", "By the formula's charges, its anions' p bands have holes, which r²SCAN+rVV10 tends to spread too far. A real crystal would probably trap those, on single anions or between two, and so have a wider gap.", "r²SCAN+rVV10 can choose the wrong magnetic order, or give one to a crystal that really has none."], "caution": "Some of these results are doubtful; see the notes after them.", "structure": {"cell": {"a": 3.216, "b": 4.769, "c": 9.613, "alpha": 97.69, "beta": 92.36, "gamma": 107.57}, "sites": [["Zn", "2i", 0.3043, 0.5431, 0.3584], ["In", "1a", 0, 0, 0], ["F", "2i", 0.1245, 0.2577, 0.1956], ["F", "2i", 0.0868, 0.2502, 0.6846], ["F", "2i", 0.3769, 0.7057, 0.5574], ["F", "2i", 0.3974, 0.757, 0.0605]], "relaxed_in": "r²SCAN+rVV10", "before_relaxation": {"source": "a calculated one from the Alexandria database", "space_group": "P-1", "cell": {"a": 3.29, "b": 5.413, "c": 9.598, "alpha": 96.45, "beta": 92.59, "gamma": 106.01}, "sites": [["Zn", "2i", 0.2803, 0.4753, 0.3484], ["In", "1a", 0, 0, 0], ["F", "2i", 0.0991, 0.1666, 0.2127], ["F", "2i", 0.1379, 0.3714, 0.7212], ["F", "2i", 0.3726, 0.6968, 0.5338], ["F", "2i", 0.3974, 0.7628, 0.0387]]}}, "values": {"formation_energy_eV_per_atom": -2.359, "energy_above_hull_meV_per_atom": 111, "cohesive_energy_eV_per_atom": 3.55, "band_gap_eV": 0.13, "gap_is_direct": false, "least_direct_gap_eV": 0.19, "density_g_per_cm3": 4.76, "volume_Å3_per_atom": 12.62, "magnetic_order": "ferromagnetic", "kind_of_order_is_decided_in_this_method": false, "net_moment_μB_per_formula_unit": 1.0, "dimensions_of_bonding": 2, "is_polar": false, "nearest_neighbours_Å": {"Zn–F": 1.88, "In–F": 2.06}, "neighbours": {"Zn": "6 F (5 at 1.88 to 2.01 and 1 at 2.39 Å) [ZnF₆ octahedron, uneven bonds, angles 73 to 112°]", "In": "6 F (2 at 2.06, 2 at 2.08 and 2 at 2.09 Å) [InF₆ octahedron, angles 79 to 101°]", "F1": "1 Zn at 1.88 Å and 1 In at 2.06 Å (Zn–F–In 170°)", "F2": "2 Zn at 1.88 and 2.00 Å (112° apart)", "F3": "3 Zn (1 at 1.94, 1 at 2.01 and 1 at 2.39 Å, the nearest two 102° apart)", "F4": "2 In at 2.08 and 2.09 Å (101° apart)"}, "shortest_distances_of_other_pairs_Å": {"Zn–Zn": 3.08, "In–In": 3.22, "Zn–In": 3.92}, "lowest_mixture_of_other_formulas": [{"formula": "ZnF2", "space_group": "P4_2/mnm", "share_of_atoms": 0.545, "formation_energy_eV_per_atom": -2.619, "structure_is_from": "the Materials Project"}, {"formula": "InF3", "space_group": "Pnma", "share_of_atoms": 0.364, "formation_energy_eV_per_atom": -2.841, "structure_is_by_analogy": true}, {"formula": "F2", "space_group": "Cmce", "share_of_atoms": 0.091, "formation_energy_eV_per_atom": -0.092, "structure_is_from": "the Materials Project"}], "energy_above_that_mixture_meV_per_atom": 111}, "notes_on_the_results": {"notes": ["DFT reaches this structure both by itself and after a learned potential has taken the relaxation's first steps. No distortion of lower symmetry was looked for, except any that an order of spins or orbitals brings, so the crystal may be unstable against one.", "The crystal's relaxation moved far from the starting structure.", "Through its 6 F, Zn shares edges with 4 Zn, and a corner with 1 In. Through its 6 F, In shares edges with 2 In, and corners with 2 Zn.", "The strongest bonds, judged by their lengths, form layers, and the shortest contact between those is F–F at 2.73 Å.", "The InF₃ in the mixture lies 9 meV per atom below a measured form, which is in space group R-3c (COD 1535574).", "The magnetic order is undecided, since the lowest states are too close to rank with confidence.", "The gap depends on the order: in r²SCAN+rVV10 and on the same k-points, another state, with opposed spins and no net moment, has a gap that is 0.07 eV wider.", "The band gap is indirect, from the zone-boundary point k = (0, 0.5, 0) to the zone-boundary point k = (0.5, −0.5, 0.5). Both edges of the gap belong to the minority spin. The least direct gap within one spin lies at a point near k = (0.1, −0.21, 0.47). Here k is in the reciprocal axes of the conventional cell."]}, "run_times": {"relaxation_and_ground_state": ["The learned potential PET-MAD, first guess at the structure, which DFT may not use (11 atoms): 14 s on 4 vCPUs (AMD EPYC).", "r²SCAN+rVV10 single point, 32 runs: from 6 s (11 atoms, 162 k-points, light settings) to 19 s (44 atoms, 45 k-points, spin-polarised, light settings) on 16 vCPUs (AMD EPYC), summing to 5.8 min.", "r²SCAN+rVV10 single point (11 atoms, 56 k-points, spin-polarised): 15 s on 4 vCPUs (AMD EPYC).", "r²SCAN+rVV10 relaxation, 5 runs (spin-polarised): from 6 s (11 atoms, 80 k-points, 2 steps) to 41 s (11 atoms, 280 k-points, 9 steps) on 16 vCPUs (AMD EPYC), summing to 1.9 min.", "r²SCAN+rVV10 single point with band energies, 3 runs (11 atoms, 280 k-points, spin-polarised): from 13 s (bands at 59 k-points) to 32 s (bands at 456 k-points) on 16 vCPUs (AMD EPYC), summing to 60 s.", "Together these used 2.4 vCPU-hours."]}}